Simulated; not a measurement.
{"formula": "CsNb4Br11", "space_group": "Pmma", "property": "point defect", "of": {"defect": "Cs vacancy"}, "method": {"name": "HSE06 supercell at one k-point, with the atoms held where r²SCAN+rVV10 left them after a search in PBEsol, and corrected for its size", "program": "VASP 6.6.1, with our DFT code for the band gap and the permittivities, and pydefect 0.10.1 for the correction"}, "notes": ["Charges from +3 to −1 were calculated, in a supercell of 64 atoms whose images lie 10.1 Å apart. There, at one mean-value k-point, away from Γ, VASP relaxed eleven defect structures with PBEsol, and then, with r²SCAN+rVV10, the best at each charge that the defect held. A relaxation stops, often at its first step in the second functional, once it is predicted to gain under 4 meV more in the first or 8 meV in the second, and that gain is counted. One that runs out of steps may have up to 50 meV left. The size correction (after Kumagai and Oba) uses a static permittivity of 6.5 to 9.9 by axis, from our DFT code's perturbation theory with r²SCAN. That functional gives this crystal a direct gap of only 0.51 eV, so the permittivity is a rough one, from a coarse k-mesh that avoids the points of high symmetry."], "caution": "Some of these results are doubtful; see the notes after them.", "values": {"host_band_gap_eV": 1.09, "stable_charges": null, "transition_levels": [{"charges": "0/-1", "above_valence_band_eV": null, "below_conduction_band_eV": null}]}, "structure": {"cell": {"a": 16.961, "b": 7.289, "c": 7.014}, "sites": [["Cs", "2e", 0.25, 0, 0.4954], ["Nb", "4g", 0, 0.2934, 0], ["Nb", "4j", 0.1388, 0.5, 0.8787], ["Br", "2f", 0.25, 0.5, 0.584], ["Br", "4i", 0.0849, 0, 0.1379], ["Br", "4j", 0.0873, 0.5, 0.2224], ["Br", "4k", 0.25, 0.2623, 0.0137], ["Br", "8l", 0.0778, 0.245, 0.6777]], "relaxed_in": "r²SCAN+rVV10", "starting_structure": "a measured one from the Crystallography Open Database"}, "ground_state": {"method": "r²SCAN+rVV10", "program": "our DFT code", "energy_above_hull_meV_per_atom": 0, "magnetic_order": "none"}, "notes_on_the_results": {"notes": ["VASP then ran HSE06 on two of the defect's structures and on the perfect cell, with the atoms held. Those are the states that were stable in r²SCAN or might become so, and the hybrid hasn't tested any other charge. The valence-band top is the perfect cell's highest level, moved by r²SCAN's step from its k-point to the true top, and the gap of 1.1 eV is HSE06's by our DFT code.", "In a hybrid, at least one of this crystal's defects came out stable throughout the gap with its spin spread over many atoms. So the host's own atoms probably take moments in any cell that has spin, which then lies far too low beside those that were run without it. No charge or level here is settled.", "As the Fermi level rises through the gap, the defect's charge seems to go from 0 to −1. (0/−1) isn't settled: at a charge of 0, no state was found that holds its hole, but with a calculated band mass of 2.8 free-electron masses that would be bound too tightly for a hydrogen-like model. It isn't known whether the defect can turn positive.", "Counting from the valence-band top, the study from r²SCAN+rVV10's energies, in the same gap, has (0/−1) not settled.", "At a charge of −1, its 12 nearest Br (at first 3.66 to 4.11 Å away) move by under 0.05 Å on average.", "In HSE06 some of the charge is in a band at a charge of 0, so that state is left out.", "These further numbers aren't settled. A state at a charge of 0 isn't counted, since some of the charge is in a band. If it is counted, then by HSE06's own states, at 0 and −1, (0/−1) lies 0.28 eV above the valence-band top. The energy of so spread a hole depends on the cell. At its one k-point, the perfect crystal's highest filled level lies 0.13 eV below the valence-band top, and the hole gains up to 0.08 eV by exchange with itself.", "The remaining notes are on the crystal's structure and ground state.", "In r²SCAN+rVV10, a gap as narrow as this crystal's is often half the real one, or less."], "on_the_method": {"known_error": "This sort of defect wasn't checked systematically, but donors' levels deeper than 0.1 eV were 0.3 eV from measured ones on average, and anion vacancies' 0.5 eV."}}, "run_times": {"this_property": ["Our DFT code, r²SCAN single point (32 atoms, 12 k-points): 16 s on 4 vCPUs (AMD EPYC).", "Our DFT code, r²SCAN single point (32 atoms, 60 k-points): 17 s on 16 vCPUs (AMD EPYC).", "Our DFT code, r²SCAN single point with band energies, 3 runs (32 atoms): from 9 s (24 k-points, bands at 4 k-points) to 27 s (36 k-points, bands at 39 k-points) on 16 vCPUs (AMD EPYC), summing to 58 s.", "Our DFT code, HSE06 single point with band energies (32 atoms, 12 k-points, bands at 2 k-points): 3.6 min on 32 vCPUs (AMD EPYC).", "Our DFT code, r²SCAN DFPT permittivity and Born charges with their ground state (32 atoms, 12 k-points): 12 min on 16 vCPUs (Intel Xeon).", "Our DFT code, r²SCAN DFPT Γ-point phonons with their ground state (32 atoms, 12 k-points): 86 min on 16 vCPUs (AMD EPYC).", "pydefect, finite-size charge corrections, 11 runs: 2 to 3 s each on 4 vCPUs, summing to 26 s.", "Its runs, timed or not, include those on the perfect crystal, and the semilocal search for the defect's structures."]}}